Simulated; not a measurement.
{"formula": "Zr2As", "space_group": "Pnma", "property": "Bader charges", "method": {"name": "r²SCAN, with Bader's analysis of the density", "program": "our DFT code", "known_error": "In our tests on over 100 crystals, our DFT code's and VASP's mean charges of an element differed by 0.01 e in the median, and by about 0.3 e at most, in perchlorates, where our DFT code's match a calculation with all the electrons."}, "notes": ["Sites are numbered by element in the order of the structure's list, and are given only where an element's atoms differ by 0.05 e or more.", "A Bader charge is not an oxidation state: in a salt it's usually smaller, and in an alloy it also counts how the atoms share the space.", "Our own script averages the atoms' charges, and gives any maximum of the density on a bond between two like atoms of a non-metal or metalloid to those atoms.", "Electrons between the atoms, as in an electride, count as an atom's unless the density has a maximum there."], "caution": "The crystal's structure or ground state is in some doubt; see the notes after the results.", "values": {"mean_charges_e": {"Zr": 0.92, "As": -1.84}, "charges_of_unlike_sites_e": {"Zr1": 1.11, "Zr2": 0.73}, "mean_basin_volumes_Å3": {"Zr": 17.7, "As": 24.4}}, "structure": {"cell": {"a": 7.163, "b": 3.751, "c": 8.902}, "sites": [["Zr", "4c", 0.0382, 0.25, 0.1679], ["Zr", "4c", 0.1397, 0.25, 0.5606], ["As", "4c", 0.2535, 0.25, 0.8571]], "relaxed_in": "r²SCAN", "starting_structure": "a calculated one from the Alexandria database"}, "ground_state": {"method": "r²SCAN", "program": "our DFT code", "energy_above_hull_meV_per_atom": 11, "magnetic_order": "none"}, "notes_on_the_results": {"notes": ["The remaining notes are on the crystal's structure and ground state.", "Another structure of this formula, one built by analogy with a form of Hf₂As, in space group Pnnm, lies 9 meV per atom below the crystal."]}, "run_times": {"this_property": ["Our DFT code, r²SCAN single point with Bader charges (12 atoms, 360 k-points): 50 s on 4 vCPUs (AMD EPYC)."]}}